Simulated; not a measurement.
{"series": "Ions by the loss of S from WO₃₋ₙSₙ, in the gas", "what_changes": "the number of O ligands that S replaces, n", "about": "These values are gathered from the members' own records, and the series may have further members that aren't given here. A pair of members is compared in the methods that have both. The methods disagree on it if two put it in opposite orders, each by more than any stated margin, and it's otherwise too close to tell if one is within that margin. Signs are counted likewise. A percentage is null where the mean size is within the margin. Agreement between methods doesn't show that they're right.", "quantities": [{"quantity": "the threshold at 0 K of dissociative attachment, with the electron on what is lost, in eV", "methods_and_checks": ["A threshold is the least energy that an electron has to bring for the parts at rest, with no barrier or resonance calculated, and a negative one means that the step gives out energy. Single points in PySCF, in a triple-zeta basis with diffuse functions (quadruple zeta for CCSD(T)), on ωB97X-D3(BJ) structures, with a shared spin–orbit shift and, unless the value is vertical, zero-point energy. A member may never have been made. Each ion has the lowest form that any start reached. Other isomers weren't searched for, and may lie lower. Thresholds of attachment aren't checked against measurements."], "members": [{"member": "e⁻ + WO2S → WO2 + S⁻", "note": "In ωB97M-V, WO2 is a mixture of spins (⟨S²⟩ is 0.44, against 0.00 for a pure singlet), and no energy is corrected for that.", "ωB97M-V": 2.18, "PBE0-D3(BJ)": 2.43, "r²SCAN-D4": 2.51, "B2GP-PLYP-D3(BJ)": 2.65, "CCSD(T)": 2.37}, {"member": "e⁻ + WOS2 → WOS + S⁻", "note": "The methods disagree on the spin of WOS: the triplet is lower in PBE0-D3(BJ), by up to 0.05 eV. The relaxed WOS is taken as the singlet in every method. In ωB97M-V, WOS is a mixture of spins (⟨S²⟩ is 0.66, against 0.00 for a pure singlet), and no energy is corrected for that.", "ωB97M-V": 2.39, "PBE0-D3(BJ)": 2.63, "r²SCAN-D4": 2.67, "B2GP-PLYP-D3(BJ)": 2.93, "CCSD(T)": 2.66}, {"member": "e⁻ + WS3 → WS2 + S⁻", "note": "The singlet of WS2 lies too close to its triplet to be sure of its spin.", "ωB97M-V": 2.48, "PBE0-D3(BJ)": 2.66, "r²SCAN-D4": 2.72, "B2GP-PLYP-D3(BJ)": 3.15, "CCSD(T)": 2.79}], "agreement": {"margin": 0.05, "all methods": {"on_each_member's_sign": {"agree": 3, "disagree": 0}, "on_each_pair's_order": {"agree": 2, "disagree": 0, "too_close_to_tell": 1}}, "PBE0-D3(BJ) against ωB97M-V": {"on_each_member's_sign": {"agree": 3, "disagree": 0}, "on_each_pair's_order": {"agree": 2, "disagree": 0, "too_close_to_tell": 1}, "mean_difference": 0.223, "mean_absolute_difference_as_percent_of_the_mean_size": 9.5, "mean_absolute_difference_in_changes_between_members_as_percent_of_their_mean_size": 23.3}, "r²SCAN-D4 against ωB97M-V": {"on_each_member's_sign": {"agree": 3, "disagree": 0}, "on_each_pair's_order": {"agree": 2, "disagree": 0, "too_close_to_tell": 1}, "mean_difference": 0.283, "mean_absolute_difference_as_percent_of_the_mean_size": 12.1, "mean_absolute_difference_in_changes_between_members_as_percent_of_their_mean_size": 30.0}, "B2GP-PLYP-D3(BJ) against ωB97M-V": {"on_each_member's_sign": {"agree": 3, "disagree": 0}, "on_each_pair's_order": {"agree": 3, "disagree": 0}, "mean_difference": 0.56, "mean_absolute_difference_as_percent_of_the_mean_size": 23.8, "mean_absolute_difference_in_changes_between_members_as_percent_of_their_mean_size": 66.7}, "CCSD(T) against ωB97M-V": {"on_each_member's_sign": {"agree": 3, "disagree": 0}, "on_each_pair's_order": {"agree": 3, "disagree": 0}, "mean_difference": 0.257, "mean_absolute_difference_as_percent_of_the_mean_size": 10.9, "mean_absolute_difference_in_changes_between_members_as_percent_of_their_mean_size": 40.0}}}, {"quantity": "the threshold at 0 K of dissociative ionisation, in eV", "methods_and_checks": ["A threshold is the least energy that an electron has to bring for the parts at rest, with no barrier or resonance calculated, and a negative one means that the step gives out energy. Single points in PySCF, in a triple-zeta basis with diffuse functions (quadruple zeta for CCSD(T)), on ωB97X-D3(BJ) structures, with a shared spin–orbit shift and, unless the value is vertical, zero-point energy. A member may never have been made. Each ion has the lowest form that any start reached. Other isomers weren't searched for, and may lie lower. The check that follows covers only the members that are marked as within it. On 16 measured thresholds of dissociative ionisation (of halomethanes, three hydrides and three carbonyls), ωB97M-V is off by a mean of 0.25 eV (2.1%), which passes the limit of 3% that was set beforehand, as do its trends."], "members": [{"member": "e⁻ + WO2S → WO2⁺ + S + 2 e⁻", "ωB97M-V": 13.14, "PBE0-D3(BJ)": 13.21, "r²SCAN-D4": 13.33, "B2GP-PLYP-D3(BJ)": 13.24, "CCSD(T)": 13.08}, {"member": "e⁻ + WOS2 → WOS⁺ + S + 2 e⁻", "note": "In the reference determinant of B2GP-PLYP-D3(BJ), WOS⁺ is a mixture of spins (⟨S²⟩ is 1.03, against 0.75 for a pure doublet), which makes B2GP-PLYP-D3(BJ) less sure.", "ωB97M-V": 12.91, "PBE0-D3(BJ)": 12.99, "r²SCAN-D4": 13.12, "B2GP-PLYP-D3(BJ)": 13.25, "CCSD(T)": 12.9}, {"member": "e⁻ + WS3 → WS2⁺ + S + 2 e⁻", "note": "In the reference determinant of B2GP-PLYP-D3(BJ), WS2⁺ is a mixture of spins (⟨S²⟩ is 1.10, against 0.75 for a pure doublet), which makes B2GP-PLYP-D3(BJ) less sure.", "ωB97M-V": 12.71, "PBE0-D3(BJ)": 12.81, "r²SCAN-D4": 12.94, "B2GP-PLYP-D3(BJ)": 13.16, "CCSD(T)": 12.74}], "agreement": {"margin": 0.05, "all methods": {"on_each_member's_sign": {"agree": 3, "disagree": 0}, "on_each_pair's_order": {"agree": 2, "disagree": 0, "too_close_to_tell": 1}}, "PBE0-D3(BJ) against ωB97M-V": {"on_each_member's_sign": {"agree": 3, "disagree": 0}, "on_each_pair's_order": {"agree": 3, "disagree": 0}, "mean_difference": 0.0833, "mean_absolute_difference_as_percent_of_the_mean_size": 0.6, "mean_absolute_difference_in_changes_between_members_as_percent_of_their_mean_size": 7.0}, "r²SCAN-D4 against ωB97M-V": {"on_each_member's_sign": {"agree": 3, "disagree": 0}, "on_each_pair's_order": {"agree": 3, "disagree": 0}, "mean_difference": 0.21, "mean_absolute_difference_as_percent_of_the_mean_size": 1.6, "mean_absolute_difference_in_changes_between_members_as_percent_of_their_mean_size": 9.3}, "B2GP-PLYP-D3(BJ) against ωB97M-V": {"on_each_member's_sign": {"agree": 3, "disagree": 0}, "on_each_pair's_order": {"agree": 2, "disagree": 0, "too_close_to_tell": 1}, "mean_difference": 0.297, "mean_absolute_difference_as_percent_of_the_mean_size": 2.3, "mean_absolute_difference_in_changes_between_members_as_percent_of_their_mean_size": 81.4}, "CCSD(T) against ωB97M-V": {"on_each_member's_sign": {"agree": 3, "disagree": 0}, "on_each_pair's_order": {"agree": 3, "disagree": 0}, "mean_difference": -0.0133, "mean_absolute_difference_as_percent_of_the_mean_size": 0.3, "mean_absolute_difference_in_changes_between_members_as_percent_of_their_mean_size": 20.9}}}, {"quantity": "the threshold at 0 K of dissociative attachment, with the electron on what remains, in eV", "methods_and_checks": ["A threshold is the least energy that an electron has to bring for the parts at rest, with no barrier or resonance calculated, and a negative one means that the step gives out energy. Single points in PySCF, in a triple-zeta basis with diffuse functions (quadruple zeta for CCSD(T)), on ωB97X-D3(BJ) structures, with a shared spin–orbit shift and, unless the value is vertical, zero-point energy. A member may never have been made. Each ion has the lowest form that any start reached. Other isomers weren't searched for, and may lie lower. Thresholds of attachment aren't checked against measurements."], "members": [{"member": "e⁻ + WO2S → WO2⁻ + S", "note": "In the reference determinant of CCSD(T), WO2⁻ is a mixture of spins (⟨S²⟩ is 1.09, against 0.75 for a pure doublet), which makes CCSD(T) and B2GP-PLYP-D3(BJ) less sure.", "ωB97M-V": 2.13, "PBE0-D3(BJ)": 2.4, "r²SCAN-D4": 2.54, "B2GP-PLYP-D3(BJ)": 2.69, "CCSD(T)": 2.33}, {"member": "e⁻ + WOS2 → WOS⁻ + S", "note": "CCSD(T) is unsure, since its triples move it by 0.71 eV for this value.", "ωB97M-V": 2.17, "PBE0-D3(BJ)": 2.36, "r²SCAN-D4": 2.61, "B2GP-PLYP-D3(BJ)": 2.86, "CCSD(T)": 2.43}, {"member": "e⁻ + WS3 → WS2⁻ + S", "note": "CCSD(T) is unsure, since its triples move it by 0.76 eV for this value.", "ωB97M-V": 2.01, "PBE0-D3(BJ)": 2.22, "r²SCAN-D4": 2.44, "B2GP-PLYP-D3(BJ)": 2.86, "CCSD(T)": 2.32}], "agreement": {"margin": 0.05, "all methods": {"on_each_member's_sign": {"agree": 3, "disagree": 0}, "on_each_pair's_order": {"agree": 0, "disagree": 1, "too_close_to_tell": 2}}, "PBE0-D3(BJ) against ωB97M-V": {"on_each_member's_sign": {"agree": 3, "disagree": 0}, "on_each_pair's_order": {"agree": 2, "disagree": 0, "too_close_to_tell": 1}, "mean_difference": 0.223, "mean_absolute_difference_as_percent_of_the_mean_size": 10.6, "mean_absolute_difference_in_changes_between_members_as_percent_of_their_mean_size": 50.0}, "r²SCAN-D4 against ωB97M-V": {"on_each_member's_sign": {"agree": 3, "disagree": 0}, "on_each_pair's_order": {"agree": 2, "disagree": 0, "too_close_to_tell": 1}, "mean_difference": 0.427, "mean_absolute_difference_as_percent_of_the_mean_size": 20.3, "mean_absolute_difference_in_changes_between_members_as_percent_of_their_mean_size": 18.7}, "B2GP-PLYP-D3(BJ) against ωB97M-V": {"on_each_member's_sign": {"agree": 3, "disagree": 0}, "on_each_pair's_order": {"agree": 0, "disagree": 1, "too_close_to_tell": 2}, "mean_difference": 0.7, "mean_absolute_difference_as_percent_of_the_mean_size": 33.3, "mean_absolute_difference_in_changes_between_members_as_percent_of_their_mean_size": 181.2}, "CCSD(T) against ωB97M-V": {"on_each_member's_sign": {"agree": 3, "disagree": 0}, "on_each_pair's_order": {"agree": 1, "disagree": 0, "too_close_to_tell": 2}, "mean_difference": 0.257, "mean_absolute_difference_as_percent_of_the_mean_size": 12.2, "mean_absolute_difference_in_changes_between_members_as_percent_of_their_mean_size": 68.7}}}]}